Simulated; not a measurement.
{"formula": "Cs3Cu2HgCl9", "space_group": "P-3m1", "property": "electric field gradients and quadrupole couplings", "method": {"name": "r²SCAN+U+rVV10 (U = 3 eV on Cu)", "program": "dft", "known_error": "These runs use the DFT code's usual PAW data, as the ground state did."}, "notes": ["The gradients are for atoms at rest. Vzz is the tensor's principal value of largest size. A coupling is the size of eQVzz/h, for the isotope's tabulated quadrupole moment Q (Stone, IAEA, INDC(NDS)-0833, 2021). A site's number counts its element's sites in the structure's order.", "Spin–orbit coupling is left out, which can move the gradients at and beside Hg. In our tests it moved some heavy elements' by next to nothing, and Bi's in Bi₂Se₃ by over half.", "We haven't compared a gradient at Hg with measurement, so the known error doesn't cover it.", "The gradients are those of the magnetic state, whose order, uneven filling of the orbitals or slight distortion can give a site a gradient or an asymmetry that the structure's symmetry forbids. Where it makes a site's atoms differ, the largest is given. An NQR line leaves out the hyperfine field of that order, which would split it.", "The remaining notes are on the crystal's structure and ground state.", "r²SCAN+U+rVV10 can choose the wrong magnetic order, or give one to a crystal that really has none."], "caution": "The crystal's structure or ground state is in some doubt; see the notes after the results.", "values": {"sites": {"Cs1": {"Vzz_1e21_V_per_m2": 0.66, "asymmetry": 0.0, "isotope": "133Cs", "quadrupole_coupling_size_MHz": 0.055, "highest_NQR_line_MHz": 0.012}, "Cs2": {"Vzz_1e21_V_per_m2": -0.21, "asymmetry": 0.0, "isotope": "133Cs", "quadrupole_coupling_size_MHz": 0.017, "highest_NQR_line_MHz": 0.004}, "Cu": {"Vzz_1e21_V_per_m2": -0.03}, "Hg": {"Vzz_1e21_V_per_m2": -1.61, "asymmetry": 0.0, "Vzz_axis": "along c", "isotope": "201Hg", "quadrupole_coupling_size_MHz": 15.0, "highest_NQR_line_MHz": 7.51}, "Cl1": {"Vzz_1e21_V_per_m2": 21.2, "asymmetry": 0.01, "isotope": "35Cl", "quadrupole_coupling_size_MHz": 41.9, "highest_NQR_line_MHz": 21.0}, "Cl2": {"Vzz_1e21_V_per_m2": 20.2, "asymmetry": 0.0, "isotope": "35Cl", "quadrupole_coupling_size_MHz": 39.9, "highest_NQR_line_MHz": 19.9}}}, "structure": {"cell": {"a": 7.087, "c": 8.695}, "sites": [["Cs", "1a", 0, 0, 0], ["Cs", "2d", "1/3", "2/3", 0.333], ["Cu", "2d", "1/3", "2/3", 0.8459], ["Hg", "1b", 0, 0, 0.5], ["Cl", "3e", 0.5, 0, 0], ["Cl", "6i", 0.1736, 0.8264, 0.6779]], "relaxed_in": "r²SCAN+U+rVV10 (U = 3 eV on Cu)", "starting_structure": "a calculated one from the Alexandria database"}, "ground_state": {"method": "r²SCAN+U+rVV10", "program": "dft", "energy_above_hull_meV_per_atom": 53, "magnetic_order": "ferromagnetic", "kind_of_order_is_decided_in_this_method": false}, "notes_on_the_results": {"notes": ["At Cs1, Cs2, Cu, Cl1 and Cl2, a coarser mesh of k-points may change the gradient by up to a quarter, or by 0.04 × 10²¹ V/m² where it is small.", "At Cu the asymmetry comes out as 0.00, and 63Cu's coupling and highest NQR line as 0.138 and 0.069 MHz. Only Vzz is given as a value, and it shows only that the gradient is near zero, since in a metal so small a one may be mostly the k-mesh's noise.", "The remaining notes are on the crystal's structure and ground state.", "The magnetic order is undecided, since the lowest states are too close to rank with confidence.", "The electrons with a U may settle in several states, and this is the lowest that a search found in this cell.", "The ground state's Fermi level lies about 0.7 eV below a gap of about 0.8 eV, with 2 holes between them for every 15 atoms.", "The crystal comes out as a metal with its U, which suits insulators: a U favours moments, and an order of charges or orbitals that would open a gap can be missed."]}, "run_times": {"this_property": ["r²SCAN+U+rVV10 single point with electric field gradients (15 atoms, 486 k-points, spin-polarised): 1.8 min on 16 vCPUs (Intel Xeon).", "r²SCAN+U+rVV10 single point with electric field gradients on a coarser k-mesh as a check (15 atoms, 288 k-points, spin-polarised): 2.2 min on 4 vCPUs (Intel Xeon).", "Together these used 38 vCPU-minutes."]}}